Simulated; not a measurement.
{"formula": "MgAuZn", "space_group": "I4mm", "property": "electric field gradients and quadrupole couplings", "method": {"name": "r²SCAN", "program": "dft", "known_error": "These runs use's own PAW data, which differ from the ground state's."}, "notes": ["The gradients are for atoms at rest. Vzz is the tensor's principal value of largest size. A coupling is the size of eQVzz/h, for the isotope's tabulated quadrupole moment Q (Stone, IAEA, INDC(NDS)-0833, 2021).", "Spin–orbit coupling is left out, which can move the gradients at and beside Au. In our tests it moved some heavy elements' by next to nothing, and Bi's in Bi₂Se₃ by over half."], "caution": "Some of these results are doubtful; see the notes after them.", "values": {"sites": {"Mg": {"Vzz_1e21_V_per_m2": -0.41, "asymmetry": 0.0, "isotope": "25Mg", "quadrupole_coupling_size_MHz": 1.98, "highest_NQR_line_MHz": 0.594}, "Au": {"Vzz_1e21_V_per_m2": -15.7, "asymmetry": 0.0, "Vzz_axis": "along c (along its bonds to Mg and Zn)", "isotope": "197Au", "quadrupole_coupling_size_MHz": 207, "highest_NQR_line_MHz": 104}, "Zn": {"Vzz_1e21_V_per_m2": -2.34, "asymmetry": 0.0, "isotope": "67Zn", "quadrupole_coupling_size_MHz": 6.9, "highest_NQR_line_MHz": 2.07}}}, "structure": {"cell": {"a": 3.397, "c": 8.595}, "sites": [["Mg", "2a", 0, 0, 0], ["Au", "2a", 0, 0, 0.3334], ["Zn", "2a", 0, 0, 0.6725]], "relaxed_in": "r²SCAN", "starting_structure": "a calculated one from the Alexandria database"}, "ground_state": {"method": "r²SCAN", "program": "dft", "energy_above_hull_meV_per_atom": 50, "magnetic_order": "none"}, "notes_on_the_results": {"notes": ["By Löwdin's projections in the DFT code, Au's d orbitals hold 9.80 electrons, and dxy + dx²−y² − (dxz + dyz)/2 − dz² is +0.01, with z along the axis of Vzz. These counts move charge from anions to cations, so they compare only between sites with like neighbours, and to about 0.03 electron. A positive imbalance makes Vzz more positive, but uneven p orbitals, which aren't counted, often outweigh it.", "The gradient at Au is less sure than the known error says. Those of linear gold(I) were 11 to 38% too small, and those of square-planar gold(III) up to 1.9 mm/s off, most of all where the measured one is near zero.", "At Mg and Zn, a coarser mesh of k-points may change the gradient by up to a quarter, or by 0.04 × 10²¹ V/m² where it is small.", "The remaining notes are on the crystal's structure and ground state.", "The crystal lies 50 meV per atom above another structure of this formula, one from Alexandria in space group Cmcm."]}, "run_times": {"this_property": ["r²SCAN single point with electric field gradients (3 atoms, 21,952 k-points): 1.7 min on 4 vCPUs (Intel Xeon).", "r²SCAN single point with electric field gradients on a coarser k-mesh as a check (3 atoms, 8,000 k-points): 47 s on 4 vCPUs (Intel Xeon).", "r²SCAN single point (3 atoms, 4,608 k-points): 31 s on 4 vCPUs (Intel Xeon).", "Together these used 12 vCPU-minutes."]}}